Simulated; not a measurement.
{"formula": "Fr4PuO5", "space_group": "I4", "property": "Bader charges", "method": {"name": "r²SCAN+U (U = 1 eV on Pu), with Bader's analysis of the density", "program": "our DFT code", "known_error": "In our tests on over 100 crystals, our DFT code's and VASP's mean charges of an element differed by 0.01 e in the median, and by about 0.3 e at most, in perchlorates, where our DFT code's match a calculation with all the electrons."}, "notes": ["Sites are numbered by element in the order of the structure's list, and are given only where an element's atoms differ by 0.05 e or more.", "A Bader charge is not an oxidation state: in a salt it's usually smaller, and in an alloy it also counts how the atoms share the space.", "Our own script averages the atoms' charges, and gives any maximum of the density on a bond between two like atoms of a non-metal or metalloid to those atoms.", "The values leave out spin–orbit coupling.", "The remaining notes are on the crystal's structure and ground state.", "Nearly all the compounds of Fr from which the hull is built are copies of like elements' compounds, so a missing competing phase is likelier than usual.", "r²SCAN+U can choose the wrong magnetic order, or give one to a crystal that really has none."], "caution": "The crystal's structure or ground state is in some doubt; see the notes after the results.", "structure": {"cell": {"a": 9.169, "c": 6.166}, "sites": [["Fr", "8c", 0.0969, 0.2971, 0], ["Pu", "2a", 0, 0, 0.4735], ["O", "2a", 0, 0, 0.1373], ["O", "8c", 0.0729, 0.2046, 0.5014]], "relaxed_in": "r²SCAN+U (U = 1 eV on Pu)", "starting_structure": "a guess, made by putting other elements into another crystal's structure, with its cell estimated from like compounds, by learned potentials and a fit to DFT's volumes"}, "values": {"mean_charges_e": {"Fr": 0.84, "Pu": 2.52, "O": -1.18}, "charges_of_unlike_sites_e": {"O1": -1.27, "O2": -1.15}, "mean_basin_volumes_Å3": {"Fr": 38.8, "Pu": 17.2, "O": 17.3}}, "ground_state": {"method": "r²SCAN+U", "program": "our DFT code", "energy_above_hull_meV_per_atom": 8, "magnetic_order": "antiferromagnetic"}, "notes_on_the_results": {"notes": ["The remaining notes are on the crystal's structure and ground state.", "The ground state's moments on plutonium are the spins alone, without the orbital moments that spin–orbit coupling brings. The real moments on plutonium, and their order, may be quite different, or they may vanish."]}, "run_times": {"this_property": ["Our DFT code, r²SCAN+U single point with Bader charges (20 atoms, 96 k-points, spin-polarised): 83 s on 16 vCPUs (AMD EPYC)."]}}